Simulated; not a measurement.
{"formula": "IrV2S4", "space_group": "C2/m", "property": "altermagnetism and spin splitting", "method": {"name": "r²SCAN", "program": "dft", "known_error": "Its classing of a given order agreed with a second analysis for all 137 antiferromagnets in our tests, so it is as sure as the calculated order and structure."}, "notes": ["In the calculated order, spins are opposed in half of the V–V pairs at 3.03 Å and in all at 3.47 Å. The real crystal's pattern can be another.", "The values leave out spin–orbit coupling.", "The remaining notes are on the crystal's structure and ground state.", "Without a U, r²SCAN can turn an insulating sulfide or selenide with moments into a metal, as r²SCAN did GaV₄S₈ in our tests, though most such metals had no gap in HSE06 either.", "r²SCAN can give a metal moments that are too large, or that the real one lacks, and can choose the wrong order."], "caution": "The crystal's structure or ground state is in some doubt; see the notes after the results.", "structure": {"cell": {"a": 12.207, "b": 3.466, "c": 5.962, "beta": 115.46}, "sites": [["Ir", "2a", 0, 0, 0], ["V", "4i", 0.2682, 0, 0.3107], ["S", "4i", 0.1108, 0, 0.4391], ["S", "4i", 0.3679, 0, 0.0219]], "relaxed_in": "r²SCAN", "starting_structure": "a calculated one from the Alexandria database"}, "values": {"is_altermagnet": false, "largest_spin_moment_within_a_sphere_μB": 1.73}, "ground_state": {"method": "r²SCAN", "program": "dft", "energy_above_hull_meV_per_atom": 79, "magnetic_order": "antiferromagnetic"}, "notes_on_the_results": {"notes": ["It isn't an altermagnet, since a translation takes one spin's atoms to the other's, which makes the two spins' bands the same at every k-point. None of the orders that were searched is one.", "The remaining notes are on the crystal's structure and ground state.", "In its magnetic order, a distortion shifts atoms by up to 0.02 Å, which is averaged out in the structure that is given."]}}